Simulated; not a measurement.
{"formula": "Y4PtIn3", "space_group": "P4/mmm", "property": "magnetic moments under pressure", "method": {"name": "r²SCAN, from cells of slightly less and more volume with the shape and atoms relaxed, at 0 K", "program": "dft", "known_error": "In our tests of r²SCAN on three strongly magnetic metals, the net moment's fall with pressure was within 12% of the measured one in two of them, but three times too small in YFe₂, and in 29 crystals whose d ln m/d ln V was 1 or more, another meta-GGA found no magnetic order in half, and typically differed by a factor of two in the rest."}, "notes": ["The values leave out spin–orbit coupling."], "caution": "The crystal's structure or ground state is in some doubt; see the notes after the results.", "structure": {"cell": {"a": 3.519, "c": 16.293}, "sites": [["Y", "2g", 0, 0, 0.1034], ["Y", "2g", 0, 0, 0.368], ["Pt", "1c", 0.5, 0.5, 0], ["In", "1d", 0.5, 0.5, 0.5], ["In", "2h", 0.5, 0.5, 0.2381]], "relaxed_in": "r²SCAN", "starting_structure": "a calculated one from the Alexandria database"}, "values": {"log_moment_slope_with_log_volume": 1.73, "hydrostatic_bulk_modulus_GPa": 69.8}, "ground_state": {"method": "r²SCAN", "program": "dft", "energy_above_hull_meV_per_atom": 54, "magnetic_order": "antiferromagnetic", "kind_of_order_is_decided_in_this_method": false}, "notes_on_the_results": {"notes": ["With 2% less and more volume (steps of 0.02 in ln V), and the shape and atoms relaxed, in the same magnetic order, the pressure changes by +1.46 and −1.33 GPa, which is a bulk modulus of 69.8 GPa. Each 1% of volume changes a by 0.31% and c by 0.38%.", "The integral of the spin density's size, which is 0.08 μB per atom, changes by −3.39% when squeezed and by +3.52% when stretched, so d ln m/d ln V is 1.73.", "The remaining notes are on the crystal's structure and ground state.", "The magnetic order is undecided, since the lowest states are too close to rank with confidence. Only some starts reach its moments, and DFT often gives such a metal moments that the real one lacks, so this one's may not be real."]}, "run_times": {"this_property": ["r²SCAN relaxation in a fixed cell, 5 runs (8 atoms, 484 k-points, spin-polarised): from 25 s to 67 s (both of those: 3 steps) on 16 vCPUs, summing to 2.9 min."]}}